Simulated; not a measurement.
{"property": "core-level binding energies and their shifts (XPS)", "surface": "bare bixbyite Y₂O₃(111)", "species": "HBr (hydrogen bromide), after a reaction on the surface. It is split into Br (bonded to the surface's Y) and H (bonded to the surface's O). Within the adsorbate 1 Br–H bond opened.", "structure_from": "r²SCAN+rVV10 in our DFT code relaxed it, after a search with a learned potential. That search was for the whole adsorbate and met this product on the way, so other products may lie lower, and the barrier to it wasn't calculated. In that functional it lies at -3.66 eV from the clean slab and the free adsorbate.", "series": ["Core levels of the products of the adsorption of the hydrides of Ge, As, Se and Br on bare bixbyite Y₂O₃(111), changing the element", "Core levels of the products of the adsorption of the hydrogen halides on bare bixbyite Y₂O₃(111), changing the halogen", "Core levels of the products of the adsorption of HBr on bare oxides, changing the oxide", "Core levels of the products of the adsorption of HBr on bixbyite Y₂O₃(111), changing how the surface is ended"], "slab": "The slab was cut from the bulk crystal, with 3 trilayers, of which the lowest is held. Its back is bare and relaxed. Here its cell has 72 O, 48 Y, Br and H in all, on 1.94 nm², which makes 0.52 of the added species per nm².", "definition": "A binding energy is the energy that takes one electron out of that atom's core shell, with the other electrons relaxed and the nuclei held, as in the main line of an X-ray photoelectron spectrum (XPS). It counts from the clean face's vacuum level, with the substrate's own lines held where they are on the clean face, as spectra are aligned in practice. A measured spectrum counts from the sample's Fermi level, and so lies several eV lower, so it's the distances between the lines here, the substrate's included, that compare with one. A shift is this line less the other, so that a positive one is a higher binding energy. Its initial-state part is the change in the depth of the shell's Kohn–Sham level without a hole, and its final-state part is the rest, which is negative where the hole is better screened. Satellites, multiplets and vibrations are left out.", "method": "Plane-wave PAW DFT in VASP 6.6.1, in r²SCAN, HSE06 and PBEsol, all on that one structure, with a cutoff of 450 eV, real-space projectors, Gaussian smearing of 0.05 eV, the Γ point, and the Coulomb kernel cut off across the vacuum. The PAW files are O, Y_sv, Br_GW and H. Each energy is the difference of two self-consistent total energies, with and without the hole (ΔSCF). The hole is spherical and has no spin, and the rest of the core is frozen. The runs have no spin. The electron leaves the slab. Our own classical correction turns the thin slab, with a hole in every cell, into a thick solid with one hole. It treats the hole as a charge in a layered dielectric (after Komsa and Pasquarello, Phys. Rev. Lett. 110, 095505, 2013), whose permittivity is the slab's own answer to a field in r²SCAN. With a hole the bands' fillings are held, with few or no empty bands, so VASP's warnings of too few bands and of their order are expected. The energy is minimised until a step gains under 3 meV, or for at most 16 steps (twice, if those still gain over 30), in PBEsol from the ground state's orbitals, and then in each other functional from the last one's. That aims at the state which grows out of the ground state, though where the hole pulls an empty level down, electrons can drift into it. Charges are Bader's, from critic2, and count the hole's own. They're only a rough guide to a shift, since a hole makes its atom's basin swell, and the border between two atoms of one element moves easily. So a species' gain of Bader electrons overstates what the hole draws from the slab, most of all where its atom is bonded to the surface. A bond here is a distance within about 0.4 Å of the sum of two covalent radii.", "scale": "The calculation gives only differences, so each functional is made to match one measured line of each element, which no shift depends on: Br 3d5/2 at 77.36 eV in HBr gas (as given by Beach, 1985); Y 3d5/2 at 155.8 eV from the Fermi level in yttrium (as given by the X-Ray Data Booklet), with HSE06 made to match r²SCAN on YCp3 gas instead; O 1s at 539.9 eV in H2O gas (as given by Ozaki et al., 2016). ", "known_errors": "Our lab check was on OH, water and small molecules on oxides, half of them on TiO₂. r²SCAN missed 14 measured shifts between two lines of one element in one sample by 0.30 eV on average, or 11% of their mean size (HSE06 by 0.31 eV and PBEsol by 0.29 eV), and by 1.1 at most, and had the right sign in 14 of the 14 of 0.2 eV or more. It missed 4 distances between lines of unlike elements by 0.34 eV on average, or 0.16% (HSE06 by 0.26 eV and PBEsol by 0.53 eV), and by 0.5 at most. That met our own marks. It had no case like this one, with such a species on this sort of substrate, so these values' errors may be larger. A transition metal's own line in a compound is less sure: r²SCAN missed 6 measured shifts of Ti, Cr, Fe and Co between gases by 0.45 eV on average, or 18% (HSE06 by 0.30 eV). The scale of Y is set in a metallic crystal, and carries over to other materials less well. On such scales r²SCAN's binding energies of gases were off from measurements by -0.1 to +0.1 eV for Sn, -1.2 to -0.3 eV for Ti, -1.1 to -0.3 eV for Cr, +0.3 to +0.4 eV for Fe and +0.2 to +0.9 eV for Co (at most 0.3%), and no other element was tested. A distance between such a line and another element's has that error too, and shifts between like compounds should be surer. On the molecules by which we chose the PAW files, r²SCAN's shifts differed on average from those of all-electron PySCF, whose whole core relaxes, by 0.08 eV for Br (3%; 4 molecules; 0.01 eV in the final-state part alone), 0.01 eV for Y (1%; 3 molecules; 0.03 eV in the final-state part alone) and 0.03 eV for O (2%; 8 molecules; 0.05 eV in the final-state part alone). In tests on a few insulators and semiconductors, a line moved by 0.03 eV on average and 0.16 at most with the holes twice as far apart, at the same coverage (21 holes, in PBEsol); by 0.03 eV on average and 0.10 at most with a thicker slab (9 holes, in PBEsol); by 0.01 eV on average and 0.08 at most with a finer k-mesh (15 holes, in PBEsol); by 0.03 eV on average and 0.13 at most with a cutoff of 600 eV and exact projectors (9 holes, in r²SCAN). Between our thin slabs of one compound, the distance of the substrate's own lines from each other varies by up to about 0.4 eV (0.7 in SrTiO₃). No shift of a surface species from a free molecule was checked against measurements, and such a one also has the error of the face's vacuum level. The lines are for this coverage, and include the field of the species in the other cells. In three PBEsol tests outside metals, a quarter of the coverage moved a line by 0.14 to 0.37 eV, or 14 to 27% of the species' change to the vacuum level. A line also depends on its structure: bonds 0.02 Å shorter moved one molecule's Hf 4f by 0.22 eV.", "substrate": {"about": "Its own lines are of a hole on one atom near the clean slab's middle, which is only 4 Å under its outermost atoms, moved by their initial-state shifts to the mean of that element's atoms there.", "binding_energy_eV": {"Y 3d5/2": {"r²SCAN": 160.76, "HSE06": 160.86, "PBEsol": 160.67}, "O 1s": {"r²SCAN": 533.81, "HSE06": 533.75, "PBEsol": 534.05}}, "standard_deviation_of_those_atoms'_levels_in_r²SCAN_eV": {"Y": 0.09, "O": 0.18}, "electronic_permittivity_in_the_slab's_middle_in_r²SCAN": 3.9, "change_of_the_vacuum_level_from_the_clean_face's_in_r²SCAN_eV": 0.11}, "lines": [{"line": "Br 3d5/2", "atom": "Br1", "which_is": "Br, bonded to 3 Y of the surface", "atoms_like_it_with_itself": 1, "bond_lengths_ang": {"surface Y": [3.02, 3.09, 3.16]}, "height_over_the_clean_face's_outermost_heavy_atom_ang": 1.1, "binding_energy_eV": {"r²SCAN": 73.74, "HSE06": 73.74, "PBEsol": 73.78}, "shifts": [{"from": "free HBr's Br bonded to H", "eV": {"r²SCAN": -3.62, "HSE06": -3.62, "PBEsol": -3.58}, "initial-state_part_in_r²SCAN_eV": -1.45, "final-state_part_in_r²SCAN_eV": -2.17}], "in_r²SCAN": {"bader_charge_without_and_with_the_hole_e": [-0.8, 0.01], "species'_gain_of_bader_electrons_with_the_hole": 0.19, "correction_for_the_hole's_images_already_included_eV": 1.79}}, {"line": "Y 3d5/2", "atom": "Y2", "which_is": "surface Y bonded to 5 O, and to Br of the species", "atoms_like_it_with_itself": 3, "bond_lengths_ang": {"O": [2.17, 2.26, 2.27, 2.31, 2.36], "species Br": [3.09]}, "height_over_the_clean_face's_outermost_heavy_atom_ang": -0.9, "binding_energy_eV": {"r²SCAN": 161.04, "HSE06": 161.15, "PBEsol": 160.93}, "shifts": [{"from": "the substrate's own line", "eV": {"r²SCAN": 0.29, "HSE06": 0.29, "PBEsol": 0.26}, "initial-state_part_in_r²SCAN_eV": 0.22, "final-state_part_in_r²SCAN_eV": 0.07}], "in_r²SCAN": {"bader_charge_without_and_with_the_hole_e": [2.2, 2.5], "range_of_the_like_atoms'_initial-state_shifts_from_this_one_eV": [-0.03, 0.13], "correction_for_the_hole's_images_already_included_eV": 1.61}}, {"line": "O 1s", "atom": "O3", "which_is": "surface O bonded to H and 3 Y", "atoms_like_it_with_itself": 1, "bond_lengths_ang": {"H": [0.96], "Y": [2.39, 2.39, 2.42]}, "height_over_the_clean_face's_outermost_heavy_atom_ang": 0.2, "binding_energy_eV": {"r²SCAN": 536.43, "HSE06": 536.39, "PBEsol": 536.47}, "shifts": [{"from": "the substrate's own line", "eV": {"r²SCAN": 2.62, "HSE06": 2.64, "PBEsol": 2.43}, "initial-state_part_in_r²SCAN_eV": 1.24, "final-state_part_in_r²SCAN_eV": 1.38}], "in_r²SCAN": {"bader_charge_without_and_with_the_hole_e": [-1.42, -0.86], "correction_for_the_hole's_images_already_included_eV": 1.71}}], "agreement_of_the_functionals": {"shifts_whose_sign_they_agree_on": 3, "shifts_whose_sign_they_disagree_on": 0, "their_mean_span": "0.10 eV, or 4% of the shifts' mean size"}, "clean_face's_top_atoms'_binding_energies_in_r²SCAN_eV": ["O bonded to 3 Y, 0.3 Å deep: 533.09", "Y bonded to 6 O, 1.0 Å deep: 160.40", "Y bonded to 5 O, 0.8 Å deep: 160.79", "O bonded to 4 Y, 1.6 Å deep: 533.54"], "structure": {"about": "In Å, with z along the outward normal. The atoms with lines are numbered, and the rest of the species and the slab's nearest atoms follow.", "cell_ang": [[14.966, 0.0, 0.0], [-7.483, 12.961, 0.0], [0.0, 0.0, 20.0]], "atoms": ["Br1 0.00 0.00 0.00", "Y2 -2.02 1.15 -2.03", "O3 3.71 0.09 -0.89", "H 3.72 -0.06 0.06", "O -3.97 0.31 -1.57", "O -2.19 3.35 -1.57", "O -2.33 1.21 -4.28", "O 0.01 1.94 -2.81", "O -1.75 -1.13 -2.59", "Y 3.60 -1.89 -2.23", "Y 5.53 1.20 -1.95", "Y 1.91 1.35 -1.91", "O 3.67 2.01 -3.10", "O 1.72 -0.67 -2.90", "O 5.49 -0.82 -3.17", "Y 0.18 -2.20 -2.25", "Y -3.88 -1.73 -2.37", "Y -0.40 2.32 -4.93", "Y -1.71 -0.89 -4.91", "Y -0.15 4.16 -1.92", "O 7.25 0.10 -1.12", "O 5.24 -3.12 -1.42"]}, "run_times": ["the ground state of a slab in VASP, in PBEsol and then r²SCAN and then HSE06, with its answer to a field (122 atoms): 5,277 s on 16 vCPUs (AMD EPYC).", "a core hole of a slab in VASP, in PBEsol and then r²SCAN and then HSE06, 3 runs (122 atoms): 3,066 to 3,540 s each on 16 vCPUs (AMD EPYC, Intel Xeon)."]}